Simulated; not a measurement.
{"formula": "Ca2MgFeSi4O12", "space_group": "C2", "property": "magnetic ordering temperature, exchange couplings and magnons", "method": {"name": "r²SCAN+U (U = 2.5 eV on Fe) fit to collinear orders' energies, with a classical Monte Carlo", "program": "The DFT code and UppASD 6.0.2", "known_error": "On oxides and fluorides with a U it was mostly too low, and came within a quarter of the measured ordering temperature for 7 of 9 in our first test but only 1 of 11 in a second, where it gave 0.1 to 2 times the measured one, and it was far too high for a ferromagnetic iodide."}, "notes": ["The couplings are from the energies of collinear orders, with the relaxed crystal held. 10 runs were made, in cells of up to 40 atoms. The k-meshes have 24 to 30 points.", "The magnons are from linear spin-wave theory without anisotropy.", "The Curie–Weiss temperature is much rougher than an ordering temperature, and can have the wrong sign where couplings compete.", "A coupling's neighbours are the number of such pairs that an atom of its first site has, on average.", "With the same couplings, quantum spins S would have mean-field and Curie–Weiss temperatures (S + 1)/S times as large as these classical ones.", "With a U the couplings and magnons may still be too strong. Classical spins order too low, which can hide that in the temperature.", "The remaining notes are on the crystal's structure and ground state.", "In our tests on oxides, the gap in r²SCAN with a U missed measured ones by 0.5 eV on average, and was about as often too wide as too narrow.", "r²SCAN+U can choose the wrong magnetic order, or give one to a crystal that really has none."], "values": {"neel_temperature_K": 1.5, "mean_field_temperature_K": 2.3, "curie_weiss_temperature_K": -1.8, "model_keeps_the_order": true, "magnon_bandwidth_meV": 0.33, "fastest_magnon_speed_km_per_s": 0.2, "slowest_magnon_speed_km_per_s": 0.07, "mean_spins_with_what_they_induce_μB": {"Fe": 4.0}, "chief_couplings": [{"pair": "Fe–Fe", "distance_Å": 5.27, "neighbours": 2, "spins": "parallel", "J_meV": 0.03}, {"pair": "Fe–Fe", "distance_Å": 6.64, "neighbours": 4, "spins": "opposed", "J_meV": -0.13}, {"pair": "Fe–Fe", "distance_Å": 7.62, "neighbours": 4, "spins": "opposed", "J_meV": 0.0}, {"pair": "Fe–Fe", "distance_Å": 8.97, "neighbours": 2, "spins": "parallel", "J_meV": 0.0}]}, "structure": {"cell": {"a": 9.8, "b": 8.974, "c": 5.265, "beta": 105.48}, "sites": [["Ca", "2a", 0, 0, 0], ["Ca", "2b", 0, 0.6004, 0.5], ["Mg", "2a", 0, 0.39, 0], ["Fe", "2b", 0, 0.2064, 0.5], ["Si", "4c", 0.2119, 0.7047, 0.0156], ["Si", "4c", 0.2136, 0.8905, 0.5183], ["O", "4c", 0.1165, 0.3897, 0.3915], ["O", "4c", 0.1186, 0.211, 0.9053], ["O", "4c", 0.1363, 0.5493, 0.9274], ["O", "4c", 0.1382, 0.0457, 0.4274], ["O", "4c", 0.1482, 0.816, 0.7516], ["O", "4c", 0.1511, 0.7797, 0.2543]], "relaxed_in": "r²SCAN+U (U = 2.5 eV on Fe)", "starting_structure": "a calculated one from the Materials Project"}, "ground_state": {"method": "r²SCAN+U", "program": "dft", "energy_above_hull_meV_per_atom": 1, "magnetic_order": "antiferromagnetic"}, "notes_on_the_results": {"notes": ["They are fitted to E = −Σ J e·e over pairs of unit vectors, so a positive J favours parallel spins. There are 4 couplings, out to 9.0 Å, which take in those of longer bonds. The fit misses the energies by 0.00 meV per spin, where those energies span 0.59 meV per spin.", "All of one atom's couplings add up to: Fe +0.58 meV. In such a sum each counts as positive where it favours this order. In the model, parallel spins lie 0.52 meV per spin above this order, with the structure held.", "In the model this order is stable against every small turn, so no spiral, canting or other order lies lower."]}, "run_times": {"this_property": ["r²SCAN+U single point, 10 runs (40 atoms, spin-polarised): from 19 s (3×3×3 k-mesh) to 29 s (24 k-points) on 16 vCPUs (AMD EPYC), summing to 4.0 min.", "UppASD, classical Heisenberg Monte Carlo temperature scan with the model's ground state and spin waves (2 spins and 12 couplings per cell, supercells of some thousands of spins): 23 s on 16 vCPUs (AMD EPYC).", "Together these used 70 vCPU-minutes."]}}